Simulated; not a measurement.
{"formula": "TlZnCrSe3", "space_group": "P2_1/m", "property": "electric field gradients and quadrupole couplings", "method": {"name": "r²SCAN", "program": "dft", "known_error": "In our tests on 74 crystals, none a known magnet or with a U, 83 quadrupole couplings lay typically 10% from the measured ones, but small ones can be far off, and in four salts with nearly degenerate d orbitals Fe's Mössbauer splittings were mostly 1.6 to 3 times too large."}, "notes": ["The gradients are for atoms at rest. Vzz is the tensor's principal value of largest size. A coupling is the size of eQVzz/h, for the isotope's tabulated quadrupole moment Q (Stone, IAEA, INDC(NDS)-0833, 2021). A site's number counts its element's sites in the structure's order.", "Spin–orbit coupling is left out, which can move the gradients at and beside Tl. In our tests it moved some heavy elements' by next to nothing, and Bi's in Bi₂Se₃ by over half.", "We haven't compared a gradient at Tl with measurement, so the known error doesn't cover it.", "The gradients are those of the magnetic state, whose order, uneven filling of the orbitals or slight distortion can give a site a gradient or an asymmetry that the structure's symmetry forbids. Where it makes a site's atoms differ, the largest is given. An NQR line leaves out the hyperfine field of that order, which would split it.", "The remaining notes are on the crystal's structure and ground state.", "r²SCAN can choose the wrong magnetic order, or give one to a crystal that really has none."], "caution": "Some of these results are doubtful; see the notes after them.", "values": {"sites": {"Tl": {"Vzz_1e21_V_per_m2": 6.31, "asymmetry": 0.91}, "Zn": {"Vzz_1e21_V_per_m2": -2.0, "asymmetry": 0.79, "Vzz_axis": "at 15° to its shortest bond (to Se)", "isotope": "67Zn", "quadrupole_coupling_size_MHz": 5.9, "highest_NQR_line_MHz": 1.61}, "Cr": {"Vzz_1e21_V_per_m2": 0.84, "asymmetry": 0.81, "isotope": "53Cr", "quadrupole_coupling_size_MHz": 3.05, "highest_NQR_line_MHz": 1.68}, "Se1": {"Vzz_1e21_V_per_m2": 3.25, "asymmetry": 0.6}, "Se2": {"Vzz_1e21_V_per_m2": -1.92, "asymmetry": 0.78}, "Se3": {"Vzz_1e21_V_per_m2": 5.22, "asymmetry": 0.15}}}, "structure": {"cell": {"a": 8.439, "b": 3.868, "c": 9.641, "beta": 110.74}, "sites": [["Tl", "2e", 0.221, 0.25, 0.2385], ["Zn", "2e", 0.0813, 0.25, 0.6094], ["Cr", "2e", 0.6694, 0.25, 0.1388], ["Se", "2e", 0.1241, 0.25, 0.869], ["Se", "2e", 0.5312, 0.25, 0.8634], ["Se", "2e", 0.7691, 0.25, 0.4431]], "relaxed_in": "r²SCAN", "starting_structure": "a calculated one from the Alexandria database"}, "ground_state": {"method": "r²SCAN", "program": "dft", "energy_above_hull_meV_per_atom": 48, "magnetic_order": "antiferromagnetic"}, "notes_on_the_results": {"notes": ["Where the asymmetry is near 1, Vzz's sign and axis say little.", "The remaining notes are on the crystal's structure and ground state.", "Without a U, the gap in r²SCAN of a compound with moments on an open d shell can be several times too narrow."]}, "run_times": {"this_property": ["r²SCAN single point with electric field gradients (24 atoms, 72 k-points, spin-polarised): 92 s on 16 vCPUs (Intel Xeon)."]}}